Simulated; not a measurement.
{"formula": "LiTl3U2S6", "space_group": "C2/m", "property": "Bader charges", "method": {"name": "r²SCAN+rVV10, with Bader's analysis of the density", "program": "our DFT code", "known_error": "In our tests on over 100 crystals, our DFT code's and VASP's mean charges of an element differed by 0.01 e in the median, and by about 0.3 e at most, in perchlorates, where our DFT code's match a calculation with all the electrons."}, "notes": ["A Bader charge is not an oxidation state: in a salt it's usually smaller, and in an alloy it also counts how the atoms share the space.", "Our own script averages the atoms' charges, and gives any maximum of the density on a bond between two like atoms of a non-metal or metalloid to those atoms.", "Electrons between the atoms, as in an electride, count as an atom's unless the density has a maximum there.", "The values leave out spin–orbit coupling.", "The remaining notes are on the crystal's structure and ground state.", "A partly filled 5f shell has several states in r²SCAN, and a calculation can end in one that is up to 0.1 eV per atom above the lowest, with another gap and another ranking of the magnetic orders.", "The ground state's moments on uranium are the spins alone, without the orbital moments that spin–orbit coupling brings. The real moments on uranium, and their order, may be quite different, or they may vanish.", "r²SCAN puts the filled 5f levels of uranium too high and the empty ones too low, which can close a gap.", "The ground state's two gaps alone don't show whether spin–orbit coupling has inverted the bands.", "r²SCAN+rVV10 can give a metal moments that are too large, or that the real one lacks, and can choose the wrong order."], "caution": "The crystal's structure or ground state is in some doubt; see the notes after the results.", "structure": {"cell": {"a": 6.895, "b": 11.962, "c": 7.759, "beta": 106.88}, "sites": [["Li", "2a", 0, 0, 0], ["Tl", "2d", 0, 0.5, 0.5], ["Tl", "4h", 0, 0.16, 0.5], ["U", "4g", 0, 0.3332, 0], ["S", "4i", 0.2788, 0, 0.8076], ["S", "8j", 0.2408, 0.1746, 0.2027]], "relaxed_in": "r²SCAN+rVV10", "starting_structure": "a calculated one from the Alexandria database"}, "values": {"mean_charges_e": {"Li": 0.92, "Tl": 0.6, "U": 2.07, "S": -1.14}, "mean_basin_volumes_Å3": {"Li": 4.2, "Tl": 29.4, "U": 19.5, "S": 29.1}}, "ground_state": {"method": "r²SCAN+rVV10", "program": "our DFT code", "energy_above_hull_meV_per_atom": 5, "magnetic_order": "antiferromagnetic", "kind_of_order_is_decided_in_this_method": false}, "notes_on_the_results": {"notes": ["The remaining notes are on the crystal's structure and ground state.", "The magnetic order is undecided, since the lowest states are too close to rank with confidence.", "The ground state's bands, in r²SCAN+rVV10, touch or overlap only slightly, and that functional can close a real gap."]}, "run_times": {"this_property": ["Our DFT code, r²SCAN+rVV10 single point with Bader charges (24 atoms, 147 k-points, spin-polarised): 1.8 min on 16 vCPUs (AMD EPYC)."]}}